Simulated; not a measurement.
{"formula": "BaS", "space_group": "Fm-3m", "property": "the elastic constants, and the bulk, shear and Young's moduli, in a hybrid", "method": {"name": "small strains in a hybrid, starting from the crystal as relaxed in HSEsol", "program": "dft", "run_in": "HSEsol", "as_run": ["The DFT code strained the relaxed crystal in HSEsol. Its stresses are corrected for a coarse k-mesh by runs of r²SCAN."], "in_general": "The crystal is strained slightly along each independent direction, in the hybrid that relaxed it and its own magnetic order. Each cell's atoms are relaxed on a coarse k-mesh, and r²SCAN's change of stress on a fine one corrects for that, except in a magnetic or correlated insulator, or where a strain nearly closes r²SCAN's gap. The moduli are Hill's means at 0 K. The DFT code relaxes the crystal and each strained cell's atoms, and gives the stresses. Our own scripts combine them and fit the constants."}, "notes": ["The DFT code strained the relaxed crystal in HSEsol. Its stresses are corrected for a coarse k-mesh by runs of r²SCAN."], "values": {"bulk_modulus_in_GPa": 48, "shear_modulus_in_GPa": 27, "Young's_modulus_in_GPa": 68}, "structure": {"cell": {"a": 6.345}, "sites": [["Ba", "4a", 0, 0, 0], ["S", "4b", 0.5, 0.5, 0.5]], "relaxed_in": "HSEsol", "starting_structure": "a measured one from the Crystallography Open Database"}, "notes_on_the_results": {"notes": ["Elastic constants in GPa (atoms relaxed under strains of about 1%): C₁₁ = 106, C₁₂ = 18.4, C₄₄ = 19.5.", "A polycrystal, by Hill's mean: bulk modulus 47.6 GPa, shear modulus 27.1 GPa, Young's modulus 68.4 GPa, Poisson's ratio 0.26.", "Held at the hybrid's lattice and not its own, and with its atoms relaxed, r²SCAN gives a bulk modulus of 52.5 GPa and a shear modulus of 27.4 GPa."]}, "run_times": {"this_calculation": ["r²SCAN relaxation in a fixed cell for the elastic constants, 3 runs (2 atoms, 7×7×7 k-mesh, 1 step): 2 to 3 s each on 4 vCPUs (AMD EPYC), summing to 8 s.", "HSEsol relaxation in a fixed cell for the elastic constants, 2 runs (2 atoms, 5×5×5 k-mesh, 1 step): 6 s each on 16 vCPUs (AMD EPYC).", "r²SCAN single point for the elastic constants, 4 runs (2 atoms): from 1 s (5×5×5 k-mesh) to 2 s (7×7×7 k-mesh) on 4 vCPUs (AMD EPYC), summing to 6 s.", "Together these used 4.1 vCPU-minutes."]}}